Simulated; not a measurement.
{"formula": "Ba2ZnBi2", "space_group": "Ibam", "property": "point defect", "of": {"defect": "Ba vacancy"}, "method": {"name": "HSE06 supercell at one k-point, with the atoms held where r²SCAN+rVV10 left them after a search in PBEsol, and corrected for its size", "program": "VASP 6.6.1, with our DFT code for the band gap and the permittivities, and pydefect 0.10.1 for the correction"}, "notes": ["Charges from +2 to −2 were calculated, in a supercell of 50 atoms whose images lie 13.4 Å apart. There, at one mean-value k-point, away from Γ, VASP relaxed 25 defect structures with PBEsol, and then, with r²SCAN+rVV10, the best at each charge that the defect held. A relaxation stops, often at its first step in the second functional, once it is predicted to gain under 4 meV more in the first or 8 meV in the second, and that gain is counted. One that runs out of steps may have up to 50 meV left. The size correction (after Kumagai and Oba) uses a static permittivity of 17 to 26 by axis.", "At a charge of 0 or above, the vacancy's holes can bond the anions around it in many ways. So further starting structures brought those anions together, or moved one towards the empty site. The most promising new structures, if any, were also relaxed in r²SCAN+rVV10, and count where it finds them clearly lower. A still lower one isn't ruled out.", "A shallow level's depth isn't the hybrid's own, since the model takes its mass and permittivity from the study in r²SCAN.", "The remaining notes are on the crystal's structure and ground state.", "Without spin–orbit coupling, the gap in r²SCAN+rVV10 of a compound of Pb, Bi or Po can be far wider than the real one, as it is in PbTe and Bi₂Te₃.", "With spin–orbit coupling a gap in r²SCAN+rVV10 is usually too narrow, so it needn't be nearer the real one than the gap without."], "caution": "Some of these results are doubtful; see the notes after them.", "values": {"host_band_gap_eV": 0.55, "stable_charges": [0, -1, -2], "transition_levels": [{"charges": "0/-1", "above_valence_band_eV": 0.01, "below_conduction_band_eV": 0.54, "kind": "shallow acceptor"}, {"charges": "-1/-2", "above_valence_band_eV": 0.04, "below_conduction_band_eV": 0.51, "kind": "shallow acceptor"}]}, "structure": {"cell": {"a": 7.299, "b": 14.372, "c": 7.096}, "sites": [["Ba", "8j", 0.207, 0.3647, 0], ["Zn", "4a", 0, 0, 0.25], ["Bi", "8j", 0.2088, 0.1129, 0]], "relaxed_in": "r²SCAN+rVV10", "starting_structure": "a measured one from the Crystallography Open Database"}, "ground_state": {"method": "r²SCAN+rVV10", "program": "our DFT code", "energy_above_hull_meV_per_atom": 0, "magnetic_order": "none"}, "notes_on_the_results": {"notes": ["VASP then ran HSE06 on three of the defect's structures and on the perfect cell, with the atoms held. Those are the states that were stable in r²SCAN or might become so, and the hybrid hasn't tested any other charge. The valence-band top is the perfect cell's highest level, moved by r²SCAN's step from its k-point to the true top, and the gap of 0.6 eV is HSE06's by our DFT code. Spin–orbit coupling is left out, and may narrow that gap by up to about 1 eV.", "As the Fermi level rises through the gap, the defect's charge goes from 0 to −1, then −2. (0/−1) is shallow: no deeper state of its hole was found, and a hydrogen-like model with a calculated band mass of 0.34 free-electron masses binds it by roughly 0.011 eV. (−1/−2) is shallow: no deeper state of its hole was found, and a hydrogen-like model with a calculated band mass of 0.34 free-electron masses binds it by roughly 0.044 eV. No positive state was found to be stable in the gap.", "Counting from the valence-band top, the study from r²SCAN+rVV10's energies, in the same gap, has (0/−1) shallow, about 0.011 eV from the valence-band top by a hydrogen-like model; (−1/−2) shallow, about 0.044 eV from the valence-band top by a hydrogen-like model.", "At a charge of −2, its 2 nearest Zn (at first 3.39 Å away) move about 0.45 Å inwards, and its 6 nearest Bi (at first 3.62 to 3.68 Å away) move about 0.05 Å outwards.", "In HSE06 some of the charge is in a band at a charge of −1, so that state is left out.", "These further numbers aren't settled. A state at a charge of −1 isn't counted, since some of the charge is in a band. If it is counted, then by HSE06's own states, at 0, −1 and −2, (−1/−2) lies 0.08 eV above the valence-band top. The energy of so spread a hole depends on the cell. At its one k-point, the perfect crystal's highest filled level lies 0.19 eV below the valence-band top, and the hole gains up to 0.07 eV by exchange with itself.", "The remaining notes are on the crystal's structure and ground state.", "Spin–orbit coupling takes the ground state's density of states at the Fermi level from 0.00 to 0.07 per eV per atom."], "on_the_method": {"known_error": "This sort of defect wasn't checked systematically, but donors' levels deeper than 0.1 eV were 0.3 eV from measured ones on average, and anion vacancies' 0.5 eV."}}, "run_times": {"this_property": ["Our DFT code, r²SCAN single point, 2 runs (10 atoms): 9 s (32 k-points) and 12 s (120 k-points) on 4 vCPUs (AMD EPYC).", "Our DFT code, r²SCAN single point with band energies (10 atoms, 72 k-points, bands at 80 k-points): 10 s on 16 vCPUs (AMD EPYC).", "Our DFT code, r²SCAN single point with band energies (10 atoms, 72 k-points, bands at 22 k-points): 17 s on 4 vCPUs (AMD EPYC).", "Our DFT code, HSE06 single point with band energies (10 atoms, 48 k-points, bands at 2 k-points): 96 s on 16 vCPUs (Intel Xeon).", "Our DFT code, r²SCAN single point with band energies (10 atoms, 48 k-points, bands at 4 k-points): 13 s on 4 vCPUs (Intel Xeon Platinum 8488C).", "Our DFT code, r²SCAN DFPT Γ-point phonons, permittivity and Born charges with their ground state (10 atoms, 120 k-points, 7×7×7 k-mesh for the density and further k-points of its own for the field's response): 11 s on one H100 GPU.", "pydefect, finite-size charge corrections, 20 runs: 2 to 3 s each on 4 vCPUs, summing to 47 s.", "Its runs, timed or not, include those on the perfect crystal, and the semilocal search for the defect's structures."]}}